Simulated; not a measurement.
{"formula": "SnAsSe3", "space_group": "P6_3mc", "property": "optical response and colour of a metal", "method": {"name": "r²SCAN+rVV10", "program": "dft", "known_error": "In our tests on 21 metals, its reflectance near 633 nm missed the measured one by 4 percentage points in the median, but by 19 to 28 in copper, TiN and AuAl₂, and in an earlier test by 38 in VN."}, "notes": ["The spectrum is that of independent particles, without local fields or spin–orbit coupling. The free electrons' damping isn't calculated, but taken as 0.1 eV. The transitions between bands are smeared by 0.1 eV, and their lifetimes, which would smooth peaks and dips, are left out.", "A reflectance is a flat surface's at normal incidence, and the colour is that of its mirror reflection in daylight. They and ε are means over polarisations. The film is free-standing and has that mean ε, and the sunlight is AM1.5G. The sphere is far smaller than the wavelength, and a value for a range is a mean over photon energy. The dip is the lowest clear local minimum from 390 to 750 nm, and its place is only rough.", "Local fields would change ε most for light polarised perpendicular to its layers.", "The lowest plasmon is taken as the first energy at which ε₁ rises through zero with an ε₂ under 2, or under 5 if that zero is sharp. The strongest peak of energy loss can lie far higher."], "values": {"unscreened_plasma_energy_of_free_electrons_eV": 2.65, "least_unscreened_plasma_energy_over_polarisations_eV": 2.55, "polarisation_of_plasmon_and_onset": "along c", "lowest_plasmon_eV": 0.6, "interband_onset_eV": null, "width_of_clear_window_above_plasmon_eV": 0.24, "reflectance_percent": {"450 nm": 50, "550 nm": 52, "633 nm": 54, "650 nm": 55}, "permittivity_at_633_nm": {"ε1": 11, "ε2": 26}, "dip_in_reflectance": {"wavelength_nm": 470, "reflectance_percent": 49}, "interband_ε2": {"0.5 eV": 4.3, "0.75 eV": 0.66, "1 eV": 11, "1.25 eV": 23, "1.5 eV": 14, "2 eV": 25, "3 eV": 27, "5 eV": 6.1}, "colour_CIELAB": {"L*": 78, "a*": 0, "b*": 2, "C*": 2}, "sunlight_absorbed_by_an_opaque_piece_percent": 49, "daylight_through_a_10_nm_film_percent": 18, "width_of_hyperbolic_range_eV": 0.0, "absorption_of_a_small_sphere_in_water_um2_per_um3": {"400 to 700 nm": 8.9, "700 to 1350 nm": 2.4}, "mean_interband_ε2_from_800_to_2500_nm": 11}, "structure": {"cell": {"a": 3.86, "c": 18.965}, "sites": [["Sn", "2a", 0, 0, 0], ["As", "2b", "1/3", "2/3", 0.1916], ["Se", "2a", 0, 0, 0.2663], ["Se", "2b", "1/3", "2/3", 0.6], ["Se", "2b", "1/3", "2/3", 0.9182]], "relaxed_in": "r²SCAN+rVV10", "starting_structure": "a calculated one from the Alexandria database"}, "ground_state": {"method": "r²SCAN+rVV10", "program": "dft", "energy_above_hull_meV_per_atom": 81, "magnetic_order": "none"}, "notes_on_the_results": {"notes": ["The free electrons' plasma energy is 2.65 eV (2.5 across c and 2.8 along c). The plasmon is given for light polarised along c, where the crystal conducts best. With the transitions between bands, the lowest plasmon lies at 0.60 eV, where that polarisation's ε₁ rises through zero and ε₂, with the free electrons' part, is 3.9. With such a loss a zero counts only if its width is under a fifth of its energy, and this one's width is 0.09 eV, which depends on the assumed damping. By axis, the lowest plasmons are: none under 8 eV (a zero at 0.56 eV is too damped) across c and 0.60 eV along c.", "Up to 8 eV, the mean ε₂ of the transitions between bands has local peaks of 24 at 1.2 eV, 30 at 1.8 eV and 27 at 3.1 eV. For light polarised along c, the ε₂ of the transitions between bands is already over 1 at 0.3 eV, the lowest energy that is looked at, so no onset is given. But it falls under 1 higher up. Counting only energies below 5 eV, it stays there longest from 0.36 eV, and that stretch ends at 0.84 eV. It stays under 1 from the plasmon up to 0.84 eV, which is a clear window of 0.24 eV.", "At 633 nm, depending on the polarisation, it reflects 57% across c and 48% along c, a contrast of 9 points.", "Between 0.5 and 5 eV, a small sphere of it in water absorbs with its most prominent peak at 0.55 eV, where its cross-section for each volume is 9.6 μm² per μm³ and ε is −4.1 + 5.0i for the polarisation that absorbs most. By 5 eV that cross-section has risen further, to 74. The sphere's plasmon needs ε₁ near −3.5 and a small ε₂."]}, "run_times": {"this_property": ["r²SCAN+rVV10 single point with independent-particle optics (10 atoms, 363 k-points, 69 empty bands): 19 min on 4 vCPUs (AMD EPYC)."]}}